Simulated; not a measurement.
{"formula": "Mg(H2PO2)2·6H2O", "space_group": "P4_2/nmc", "property": "electric field gradients and quadrupole couplings", "method": {"name": "r²SCAN+rVV10", "program": "dft", "known_error": "In our tests on 74 crystals, 83 quadrupole couplings of various elements lay typically 10% from the measured ones, and within 25% four times in five, though small ones can be far off."}, "notes": ["The gradients are for atoms at rest. Vzz is the tensor's principal value of largest size. A coupling is the size of eQVzz/h, for the isotope's tabulated quadrupole moment Q (Stone, IAEA, INDC(NDS)-0833, 2021). A site's number counts its element's sites in the structure's order.", "Our tests had no ²H. Where water or a CH₃, NH₃ or NH₄ group turns, a measured coupling is an average, and can be far smaller.", "The remaining notes are on the crystal's structure and ground state.", "In a crystal of molecules, the gap in r²SCAN+rVV10 was typically 35 to 45% narrower than by G₀W₀ in our tests."], "structure": {"origin_choice": 2, "cell": {"a": 7.128, "c": 10.392}, "sites": [["Mg", "2a", 0.75, 0.25, 0.75], ["H", "8g", 0.25, 0.0942, 0.5767], ["H", "8g", 0.25, 0.6373, 0], ["H", "16h", 0.064, 0.0439, 0.8069], ["P", "4d", 0.25, 0.25, 0.4938], ["O", "4c", 0.75, 0.25, 0.5542], ["O", "8f", 0.0456, 0.9544, 0.25], ["O", "8g", 0.25, 0.0695, 0.9155]], "relaxed_in": "r²SCAN+rVV10", "starting_structure": "a measured one from the Crystallography Open Database"}, "values": {"sites": {"Mg": {"Vzz_1e21_V_per_m2": -0.33, "asymmetry": 0.0, "Vzz_axis": "along c (towards a neighbouring O)", "isotope": "25Mg", "quadrupole_coupling_size_MHz": 1.6, "highest_NQR_line_MHz": 0.481}, "H1": {"Vzz_1e21_V_per_m2": 1.69, "asymmetry": 0.01, "isotope": "2H", "quadrupole_coupling_size_MHz": 0.116, "highest_NQR_line_MHz": 0.088}, "H2": {"Vzz_1e21_V_per_m2": 3.31, "asymmetry": 0.14, "isotope": "2H", "quadrupole_coupling_size_MHz": 0.229, "highest_NQR_line_MHz": 0.18}, "H3": {"Vzz_1e21_V_per_m2": 3.39, "asymmetry": 0.15, "isotope": "2H", "quadrupole_coupling_size_MHz": 0.234, "highest_NQR_line_MHz": 0.185}, "P": {"Vzz_1e21_V_per_m2": -1.71, "asymmetry": 0.56}, "O1": {"Vzz_1e21_V_per_m2": -13.3, "asymmetry": 0.78, "isotope": "17O", "quadrupole_coupling_size_MHz": 8.22, "highest_NQR_line_MHz": 2.25}, "O2": {"Vzz_1e21_V_per_m2": -14.0, "asymmetry": 0.76, "isotope": "17O", "quadrupole_coupling_size_MHz": 8.66, "highest_NQR_line_MHz": 2.39}, "O3": {"Vzz_1e21_V_per_m2": 8.02, "asymmetry": 0.18, "isotope": "17O", "quadrupole_coupling_size_MHz": 4.96, "highest_NQR_line_MHz": 1.48}}}, "ground_state": {"method": "r²SCAN+rVV10", "program": "dft", "energy_above_hull_meV_per_atom": 34, "magnetic_order": "none"}, "run_times": {"this_property": ["r²SCAN+rVV10 single point with electric field gradients (58 atoms, 72 k-points): 11 s on 16 vCPUs (AMD EPYC)."]}}